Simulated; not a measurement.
{"formula": "TiNiZn2", "space_group": "I4/mmm", "property": "relaxed structure and formation energy", "method": {"name": "r²SCAN", "program": "dft", "known_error": "On alloys and other crystals with few anions or none in our tests, it missed measured formation enthalpies by 0.05 eV per atom and volumes by 1.5% on average. Its competing phases and elements may have used any of our builds. Put on one zero, their energies agreed within 0.13 meV per atom in nine of ten, but about one magnetic run in fifty ended in another state."}, "notes": ["A learned potential took the relaxation's first steps, and DFT finished it. No distortion of lower symmetry was looked for, except any that an order of spins or orbitals brings, so the crystal may be unstable against one.", "The hull is built from a list of measured and predicted phases of these elements, in the same method. Most of those were relaxed by a learned potential and then loosely by DFT, which in a few left the potential's cell as it was.", "In our tests the cohesive energies of 22 transition metals missed by 0.4 eV per atom on average, and a compound carries its elements' errors in proportion.", "The states at the Fermi level are averaged over about 0.1 eV.", "A label such as Zn1 counts that element's sites, in the structure's order.", "The formation energy is relative to ω-Ti (lower in r²SCAN than its usual form), ferromagnetic fcc Ni and hcp Zn."], "caution": "Some of these results are doubtful; see the notes after them.", "values": {"formation_energy_eV_per_atom": -0.3, "energy_above_hull_meV_per_atom": 29, "cohesive_energy_eV_per_atom": 3.37, "band_gap_eV": 0.0, "states_at_fermi_level_per_eV_per_atom": 0.45, "unenhanced_sommerfeld_coefficient_mJ_per_K2_per_mol_of_atoms": 1.07, "density_g_per_cm3": 7.35, "volume_Å3_per_atom": 13.41, "magnetic_order": "none", "dimensions_of_bonding": 3, "is_polar": false, "nearest_neighbours_Å": {"Ti–Ni": 2.49, "Ni–Zn": 2.55, "Zn–Zn": 2.64}, "neighbours": {"Ti": "4 Ni at 2.49 Å, 9 Zn (4 at 2.70, 1 at 2.72 and 4 at 3.01 Å) and 1 Ti at 3.33 Å", "Ni": "4 Ti at 2.49 Å and 6 Zn (4 at 2.55 and 2 at 2.97 Å)", "Zn1": "8 Zn (4 at 2.64 and 4 at 3.01 Å), 4 Ti at 2.70 Å and 2 Ni at 2.97 Å", "Zn2": "4 Ni at 2.55 Å, 4 Zn at 2.64 Å and 5 Ti (1 at 2.72 and 4 at 3.01 Å)"}, "shortest_distances_of_other_pairs_Å": {"Ni–Ni": 3.01}, "lowest_mixture_of_other_formulas": [{"formula": "TiNi2Zn", "space_group": "Fm-3m", "share_of_atoms": 0.434, "formation_energy_eV_per_atom": -0.41, "structure_is_from": "the Materials Project"}, {"formula": "TiZn2", "space_group": "P6_3/mmc", "share_of_atoms": 0.424, "formation_energy_eV_per_atom": -0.29, "structure_is_from": "the Materials Project"}, {"formula": "Ni16Zn53", "space_group": "Cmce", "share_of_atoms": 0.141, "formation_energy_eV_per_atom": -0.201, "structure_is_from": "the Materials Project"}], "energy_above_that_mixture_meV_per_atom": 29}, "structure": {"cell": {"a": 4.25, "c": 11.876}, "sites": [["Ti", "4e", 0, 0, 0.14], ["Ni", "4d", 0, 0.5, 0.25], ["Zn", "4c", 0, 0.5, 0], ["Zn", "4e", 0, 0, 0.3687]], "relaxed_in": "r²SCAN", "before_relaxation": {"source": "a calculated one from the Alexandria database", "space_group": "I4/mmm", "cell": {"a": 4.294, "c": 12.058}, "sites": [["Ti", "4e", 0, 0, 0.1396], ["Ni", "4d", 0, 0.5, 0.25], ["Zn", "4c", 0, 0.5, 0], ["Zn", "4e", 0, 0, 0.3673]]}}, "notes_on_the_results": {"notes": ["Another structure of this formula, one from OQMD in space group F-43m, lies 8 meV per atom below the crystal. That structure has a formation energy of −0.308 eV per atom and 13.1 Å³ per atom, and is listed with 4 atoms in its primitive cell. On its own mesh of k-points, that structure's gap is zero in r²SCAN.", "No lower state came from starting with parallel or opposed spins."]}, "run_times": {"relaxation_and_ground_state": ["The learned potential PET-OMat, first guess at the structure, which DFT may not use (8 atoms): 7 s on 4 vCPUs (AMD EPYC).", "r²SCAN single point, 9 runs: from 6 s (8 atoms, 288 k-points, light settings) to 23 s (16 atoms, 144 k-points, spin-polarised, light settings) on 4 vCPUs (AMD EPYC), summing to 1.9 min.", "r²SCAN single point, 2 runs (16 atoms, 144 k-points, spin-polarised, light settings): 11 to 14 s each on 16 vCPUs (AMD EPYC).", "r²SCAN relaxation (8 atoms, 400 k-points, 6 steps): 15 s on 4 vCPUs (AMD EPYC).", "r²SCAN single point with band energies (8 atoms, 400 k-points, bands at 184 k-points): 16 s on 4 vCPUs (AMD EPYC).", "Together these used 17 vCPU-minutes."]}}